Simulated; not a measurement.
{"formula": "C4H16Cl2N8NiS4", "space_group": "I4", "property": "Bader charges", "method": {"name": "r²SCAN+rVV10, with Bader's analysis of the density", "program": "our DFT code", "known_error": "In our tests on over 100 crystals, our DFT code's and VASP's mean charges of an element differed by 0.01 e in the median, and by about 0.3 e at most, in perchlorates, where our DFT code's match a calculation with all the electrons."}, "notes": ["A Bader charge is not an oxidation state: in a salt it's usually smaller, and in an alloy it also counts how the atoms share the space.", "Our own script averages the atoms' charges, and gives any maximum of the density on a bond between two like atoms of a non-metal or metalloid to those atoms.", "The remaining notes are on the crystal's structure and ground state.", "Without a U, the gap in r²SCAN+rVV10 of a compound with moments on an open d shell can be several times too narrow.", "r²SCAN+rVV10 can choose the wrong magnetic order, or give one to a crystal that really has none."], "values": {"mean_charges_e": {"Ni": 0.96, "C": 1.0, "N": -1.3, "H": 0.47, "S": -0.17, "Cl": -0.71}, "mean_basin_volumes_Å3": {"Ni": 10.6, "C": 6.9, "N": 17.0, "H": 3.2, "S": 26.6, "Cl": 28.8}}, "structure": {"cell": {"a": 9.544, "c": 8.754}, "sites": [["Ni", "2a", 0, 0, 0.0004], ["C", "8c", 0.1533, 0.3269, 0.0785], ["N", "8c", 0.0453, 0.6993, 0.5445], ["N", "8c", 0.2091, 0.2592, 0.1962], ["H", "8c", 0.0113, 0.3478, 0.4618], ["H", "8c", 0.0021, 0.7796, 0.6039], ["H", "8c", 0.162, 0.8269, 0.2217], ["H", "8c", 0.2006, 0.7888, 0.7592], ["S", "8c", 0.0247, 0.2529, 0.9679], ["Cl", "2a", 0, 0, 0.2744], ["Cl", "2a", 0, 0, 0.714]], "relaxed_in": "r²SCAN+rVV10", "starting_structure": "a calculated one from the Materials Project"}, "ground_state": {"method": "r²SCAN+rVV10", "program": "our DFT code", "energy_above_hull_meV_per_atom": 67, "magnetic_order": "antiferromagnetic"}, "notes_on_the_results": {"notes": ["The basins leave out 2% of the cell, where the density is under 0.001 electrons per bohr³.", "The remaining notes are on the crystal's structure and ground state.", "The spins lie 8.0 Å or more apart and hardly couple, so they would be paramagnetic at all but the lowest temperatures."]}, "run_times": {"this_property": ["Our DFT code, r²SCAN+rVV10 single point with Bader charges (70 atoms, 64 k-points, spin-polarised): 4.1 min on 16 vCPUs (Intel Xeon)."]}}